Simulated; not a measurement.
{"formula": "Zr2AuAl2", "space_group": "P4/mbm", "property": "Mössbauer parameters", "of": {"nucleus": "197Au"}, "method": {"name": "r²SCAN", "program": "dft", "known_error": "Those of linear gold(I) were 11 to 38% too small, and those of square-planar gold(III) up to 1.9 mm/s off, most of all where the measured one is near zero."}, "notes": ["Spin–orbit coupling is left out, which can move the gradients at and beside Au. In our tests it moved some heavy elements' by next to nothing, and Bi's in Bi₂Se₃ by over half.", "The line was fitted to shifts from −1.47 to +2.45 mm/s, so one outside that range may be further off."], "values": {"sites": {"Au": {"isomer_shift_mm_per_s": null, "quadrupole_splitting_mm_per_s": -0.37, "Vzz_1e21_V_per_m2": -3.48, "asymmetry": 0, "Vzz_axis": "along c"}}}, "structure": {"cell": {"a": 6.592, "c": 4.322}, "sites": [["Zr", "4g", 0.1638, 0.6638, 0], ["Au", "2b", 0, 0, 0.5], ["Al", "4h", 0.3623, 0.8623, 0.5]], "relaxed_in": "r²SCAN", "starting_structure": "a calculated one from the Open Quantum Materials Database"}, "ground_state": {"method": "r²SCAN", "program": "dft", "energy_above_hull_meV_per_atom": 7, "magnetic_order": "none"}, "notes_on_the_results": {"notes": ["The parameters are for atoms at rest. Velocities are for the γ ray of 77.3 keV. The splitting has the sign of eQVzz, for the ground level's tabulated quadrupole moment Q of +547 mb (Stone, IAEA, INDC(NDS)-0833, 2021).", "At Au the isomer shift comes out as +3.46 mm/s.", "By Löwdin's projections in the DFT code, Au's d orbitals hold 9.49 electrons, and dxy + dx²−y² − (dxz + dyz)/2 − dz² is −0.10, with z along the axis of Vzz. These counts move charge from anions to cations, so they compare only between sites with like neighbours, and to about 0.03 electron. A positive imbalance makes Vzz more positive, but uneven p orbitals, which aren't counted, often outweigh it.", "The isomer shift is against a source in Pt, from the density at the nucleus by a straight line that is fitted to the measured shifts of 12 sites. It misses those by nearly a fifth of their range, so the shift isn't given as a value."]}, "run_times": {"this_property": ["r²SCAN single point with electric field gradients (10 atoms, 2,106 k-points): 90 s on 4 vCPUs (Intel Xeon).", "r²SCAN single point with electric field gradients on a coarser k-mesh as a check (10 atoms, 980 k-points): 30 s on 4 vCPUs (Intel Xeon).", "r²SCAN single point (10 atoms, 448 k-points): 17 s on 4 vCPUs (AMD EPYC).", "Together these used 9.1 vCPU-minutes."]}}